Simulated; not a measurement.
{"formula": "Rb3Ca2Br2Cl5", "space_group": "I4/mmm", "property": "relaxed structure and formation energy", "method": {"name": "r²SCAN+rVV10", "program": "dft"}, "notes": ["A learned potential took the relaxation's first steps, and DFT finished it. No distortion of lower symmetry was looked for, except any that an order of spins or orbitals brings, so the crystal may be unstable against one.", "The hull is built from a list of measured and predicted phases of these elements, in the same method. Most of those were relaxed by a learned potential and then loosely by DFT, which in a few left the potential's cell as it was.", "A label such as Rb1 counts that element's sites, in the structure's order.", "The formation energy is relative to bcc Rb, fcc Ca, solid Br₂ and Cl₂ molecules.", "Our list of phases has no other structure of this formula, so none was compared.", "The gap of a halide in r²SCAN+rVV10 is typically 25 to 35% too narrow, by our tests."], "values": {"formation_energy_eV_per_atom": -2.469, "energy_above_hull_meV_per_atom": 10, "cohesive_energy_eV_per_atom": 3.84, "band_gap_eV": 5.27, "gap_is_direct": false, "least_direct_gap_eV": 5.31, "density_g_per_cm3": 2.87, "volume_Å3_per_atom": 32.49, "magnetic_order": "none", "dimensions_of_bonding": 3, "is_polar": false, "nearest_neighbours_Å": {"Ca–Cl": 2.66, "Ca–Br": 2.83, "Rb–Br": 3.37, "Rb–Cl": 3.55}, "neighbours": {"Rb1": "12 Cl (8 at 3.71 and 4 at 3.75 Å) [RbCl₁₂ cuboctahedron]", "Rb2": "5 Br (1 at 3.37 and 4 at 3.80 Å) and 4 Cl at 3.55 Å", "Ca": "5 Cl (4 at 2.66 and 1 at 2.69 Å) and 1 Br at 2.83 Å [CaCl₅Br octahedron]", "Br": "1 Ca at 2.83 Å and 5 Rb (1 at 3.37 and 4 at 3.80 Å)", "Cl1": "2 Ca at 2.69 Å (180° apart) and 4 Rb at 3.75 Å", "Cl2": "2 Ca at 2.66 Å (176° apart) and 4 Rb (2 at 3.55 and 2 at 3.71 Å)"}, "lowest_mixture_of_other_formulas": [{"formula": "RbCaCl3", "space_group": "Pnma", "share_of_atoms": 0.694, "formation_energy_eV_per_atom": -2.646, "structure_is_from": "Alexandria"}, {"formula": "Rb4CaBr6", "space_group": "R-3c", "share_of_atoms": 0.306, "formation_energy_eV_per_atom": -2.101, "structure_is_from": "Alexandria"}], "energy_above_that_mixture_meV_per_atom": 10}, "structure": {"cell": {"a": 5.309, "c": 27.661}, "sites": [["Rb", "2a", 0, 0, 0], ["Rb", "4e", 0, 0, 0.1787], ["Ca", "4e", 0, 0, 0.4028], ["Br", "4e", 0, 0, 0.3003], ["Cl", "2b", 0, 0, 0.5], ["Cl", "8g", 0, 0.5, 0.0936]], "relaxed_in": "r²SCAN+rVV10", "before_relaxation": {"source": "a calculated one from the Alexandria database", "space_group": "I4/mmm", "cell": {"a": 5.412, "c": 28.3}, "sites": [["Rb", "2a", 0, 0, 0], ["Rb", "4e", 0, 0, 0.1802], ["Ca", "4e", 0, 0, 0.4033], ["Br", "4e", 0, 0, 0.3016], ["Cl", "2b", 0, 0, 0.5], ["Cl", "8g", 0, 0.5, 0.0943]]}}, "notes_on_the_results": {"notes": ["Through its 1 Br and 5 Cl, Ca shares corners with 5 Ca (Ca–Cl–Ca 176 to 180°). That count leaves out Rb.", "No moments survive from a start with parallel spins.", "The band gap is indirect, from the zone-boundary point k = (0.5, 0.5, 0) to Γ. The least direct gap lies at Γ. Here k is in the reciprocal axes of the conventional cell."], "on_the_method": {"known_error": "On compounds with a large volume per atom in our tests, it missed measured formation enthalpies by 0.06 eV per atom and volumes by 1.7% on average. Its competing phases and elements may have used any of our builds. Put on one zero, their energies agreed within 0.13 meV per atom in nine of ten, but about one magnetic run in fifty ended in another state."}}, "run_times": {"relaxation_and_ground_state": ["The learned potential PET-MAD, first guess at the structure, which DFT may not use (12 atoms): 13 s on 4 vCPUs (AMD EPYC).", "r²SCAN+rVV10 single point (12 atoms, 25 k-points, spin-polarised): 18 s on 4 vCPUs (Intel Xeon).", "r²SCAN+rVV10 relaxation (12 atoms, 25 k-points, 6 steps): 22 s on 4 vCPUs (Intel Xeon).", "r²SCAN+rVV10 relaxation (12 atoms, 100 k-points, 2 steps): 8 s on 16 vCPUs (Intel Xeon).", "r²SCAN+rVV10 single point with band energies, 2 runs (12 atoms, 25 k-points): 17 s (bands at 7 k-points) and 34 s (bands at 30 k-points) on 4 vCPUs (Intel Xeon).", "Together these used 9.1 vCPU-minutes."]}}